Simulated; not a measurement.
{"step": "Al(C2H5)2* + RhF6* → Al(C2H5)2F* + RhF5*", "face": "RhAl(110)", "about": "Part of a network of reactions for the thermal atomic layer deposition of RhAl on itself. The slab was cut from the crystal at rev-vdW-DF2's lattice (a = 2.990 Å), and is 6.4 Å thick, with its lowest 50% of atoms held and Al and Rh outermost. In rev-vdW-DF2 it had the lowest surface energy of 8 endings of 5 low-index faces that aren't polar, each in its smallest cell, at chemical potentials midway between those of the film's equilibria with its two neighbouring solids. In rev-vdW-DF2's tests of this slab with Cl, CO and an adatom, a finer k-mesh than the energies' moved an energy of adsorption by up to 0.04 eV (2.3%), a wider cell (where the site was the same) by 0.009 eV (0.5%), and more held layers by 0.06 eV (3.7%), where the percentages are of those energies' mean size.", "method": "Plane-wave PAW DFT in our DFT code. rev-vdW-DF2 made the structures and vibrations, from starts that learned potentials proposed, and r²SCAN+rVV10, optB88-vdW and RPBE are single points on those structures. optB88-vdW is close kin to rev-vdW-DF2, so their agreement shows little, and RPBE has no dispersion, so it binds large fragments too weakly. A star marks what is adsorbed. Each fragment is alone in its cell on a clean face, where a film that grows is crowded and rough. Energies are electronic, with no zero-point energy unless they say so. The slab is Al56Rh56, with its lowest 56 atoms held, in a cell of 1.77 nm² by 25 Å, with a dipole correction. Its k-mesh is 2×2 shifted for structures and 2×2 shifted for energies, which are extrapolated from a Gaussian smearing of 0.2 eV. Each energy had a search for lower electronic states. rev-vdW-DF2's also tested for a magnet, and the other methods have spin only where it found one. Wavenumbers are with the slab held still, so by the reduced mass the stretch of a bond to one of its atoms is too low, by up to about half where that atom is much the lighter. Reactants and products are each at their lowest found, and apart, from runs that aren't among those timed here. For a metal complex that any cycle doses, a whole silane, H2, O2, O3 and N2O, that is only among the forms in which it lands from the gas. Atoms count as bonded within 1.22 times the sum of their covalent radii plus 0.1 Å, and hollows of different stacking aren't told apart.", "search": "The learned potential PET-MAD began 36 scans and 80 guesses with the bonds half made, and refined the lowest. Another learned potential climbed from 32 copies of the lowest tops. DFT tried 2 of the lowest paths, and a lower one may exist. Moves between sites and conformers are taken to be faster than the step. One calculator jumped between all these structures, which is the likely cause of any warning on its trajectory's energy.", "known_errors": ["Against 15 barriers of small molecules on Ru, Rh, Ir and NiAl, derived from measurements (three are those of functionals that match molecular beams, one of them RPBE), the mean absolute error was 0.41 eV (46% of the mean size) in rev-vdW-DF2, 0.50 (55%) in r²SCAN+rVV10, 0.35 (39%) in optB88-vdW and 0.16 (18%) in RPBE. On average rev-vdW-DF2 put the 7 from the gas 0.56 eV (77%) too low, the 5 splittings on the surface 0.29 eV (31%) too low and the 3 recombinations 0.28 eV (22%) too high. In rev-vdW-DF2, 29 differences between them of over 0.2 eV (0.87 on average) were 58% off, and 86% had the right sign. So rev-vdW-DF2 missed our pass mark (0.2 eV and 25%, with differences under 50% off and 85% right in sign). RPBE met it. Trends between faces are barely tested. No measured case had a halogen, a precursor or a large ligand, or was on Mo or a silicide.", "In all 26 whole reactions that were checked against tabulated enthalpies (of metal halides, carbonyls and RuO₄), all four methods put the way from the gaseous precursor to the film too far uphill, by a mean 1.6 to 1.9 eV a molecule (47% to 57% of the mean size). Their spread doesn't show this error, and how it's shared among the steps is unknown.", "A random 162 steps were searched again on PET-MAD alone, about three times as hard and from another seed. In rev-vdW-DF2 its top was over 0.1 eV lower (about 14% of a typical barrier) in 24, and that much higher in 11. Only 10 of the lower ones were converged saddles that lead to the products, and those were at most 0.5 eV lower.", "As a test of the program alone, VASP made r²SCAN+rVV10 single points on the same structures for 1099 steps of smaller fragments without spin. Its barriers differed from our DFT code's by a mean 0.004 eV (0.6% of their mean size), and by at most 0.03."], "outcome": "On the lowest proposed path DFT couldn't converge this step's saddle, so the barrier is only an estimate, which may be too high or too low. The top is no stationary point: DFT relaxed it with its reacting coordinates held where PET-MAD's path was highest, and with springs on any other bond within the adsorbate that was about to part. ", "reaction_energy_eV": {"rev-vdW-DF2": -4.13, "r²SCAN+rVV10": -4.35, "optB88-vdW": -4.3, "RPBE": -3.95, "range": "0.40 eV, 10% of their mean size (0.22 eV without RPBE)", "signs": "agree"}, "in_rev-vdW-DF2": {"apart": {"Al(C2H5)2*": "Al to 2 Al and 2 Rh; C to 1 Rh", "RhF6*": "Rh to 1 Al; F to 1 Al (×3)", "Al(C2H5)2F*": "Al to 2 Al and 2 Rh; C to 1 Rh; F to 1 Al", "RhF5*": "Rh to 1 Rh; F to 1 Al (×4)"}, "at_the_top": {"bonds_to_the_slab_Å": {"Al1–Rh(s)": [2.49, 3.06], "Al1–Al(s)": [2.77], "Rh16–Rh(s)": [2.89], "F17–Al(s)": [1.77], "F18–Al(s)": [1.78], "F21–Al(s)": [1.75]}, "own_bonds_Å": {"Al1–C2": 1.98, "C2–C5": 1.54, "Al1–C9": 2.02, "C9–C12": 1.53, "Rh16–F17": 2.27, "Rh16–F18": 2.12, "Rh16–F19": 1.9, "Rh16–F20": 1.88, "Rh16–F21": 2.27, "Rh16–F22": 1.88}, "bader_charge_e": -1.85, "bader_charges_e": {"Al1": 2.01, "C2": -0.66, "C5": 0.03, "C9": -0.72, "C12": 0.03, "Rh16": 1.53, "F17": -0.82, "F18": -0.82, "F19": -0.55, "F20": -0.5, "F21": -0.82, "F22": -0.51}, "work_function_eV": {"clean": 5.02, "with_it": 5.91}, "d_band_centre_of_the_bonded_atoms_when_clean_eV": -1.62, "largest_move_of_a_slab_atom_Å": 0.2, "wavenumbers_cm-1": "29i 39 41 50 53 56 65 74 87 96 99 102 124 134 146 171 180 187 190 203 210 214 225 230 251 259 279 342 453 465 495 498 522 578 598 603 605 626 864 894 926 928 957 967 1144 1155 1182 1201 1340 1358 1366 1386 1429 1436 1441 1449 2765 2901 2907 2909 2916 2953 2964 2969 2989 2998", "structure_Å": "Al1 0.00 0.00 2.10; C2 0.28 -1.32 3.55; H3 0.63 -0.77 4.44; H4 1.08 -2.03 3.28; C5 -1.03 -2.07 3.87; H6 -1.40 -2.64 3.00; H7 -0.89 -2.78 4.69; H8 -1.84 -1.39 4.16; C9 -0.48 1.85 2.77; H10 -0.95 2.63 2.13; H11 -1.30 1.58 3.46; C12 0.70 2.48 3.53; H13 1.52 2.78 2.84; H14 1.14 1.78 4.25; H15 0.40 3.38 4.08; Rh16 -5.04 0.73 2.60; F17 -5.97 -1.11 1.64; F18 -3.08 0.29 1.95; F19 -6.84 1.06 3.10; F20 -4.71 -0.73 3.72; F21 -5.34 2.82 1.78; F22 -4.15 1.93 3.73; Al(s) -0.53 1.77 0.04; Rh(s) 1.88 0.86 -0.15; Rh(s) -0.51 -0.84 -0.19; Rh(s) -5.42 0.90 -0.26; Al(s) -5.37 -1.75 0.10; Al(s) -2.92 0.00 0.19; Al(s) -5.46 3.51 0.16"}}, "notes": ["RhF6* is taken as it lands from the gas, with no full bond from its Rh to the slab. A form with one may be much lower, and may be the one in which it lands on another face.", "Whatever has over nine atoms other than H is in a wider cell than the rest. Each energy is taken against its own cell's clean slab.", "In rev-vdW-DF2, r²SCAN+rVV10, optB88-vdW, RPBE the top lies below the reactants or the products, so the barrier is only the rise to the higher of those."], "run_times": ["a search for a fragment's poses with the learned potential PET-MAD (127 atoms): 776 s on 16 vCPUs (Intel Xeon).", "a search for a step's saddles with the learned potential PET-MAD (134 atoms): 3,085 s on 16 vCPUs (AMD EPYC).", "rev-vdW-DF2 search for a saddle and its ends in our DFT code, with the learned potential PET-MAD choosing the steps, 2 runs (134 atoms): 3,691 to 3,704 s each on 16 vCPUs (AMD EPYC, Intel Xeon).", "rev-vdW-DF2 relaxation of a slab in our DFT code (112 atoms): 67 s on 16 vCPUs (AMD EPYC).", "rev-vdW-DF2 single point on a slab in our DFT code, with a search for lower electronic states, 3 runs (112 to 134 atoms): 44 to 853 s each on 16 vCPUs (AMD EPYC, Intel Xeon).", "r²SCAN+rVV10 single point on a slab in our DFT code, with a search for lower electronic states, 2 runs (112 to 134 atoms): 207 to 232 s each on 16 vCPUs (AMD EPYC).", "optB88-vdW single point on a slab in our DFT code, with a search for lower electronic states, 2 runs (112 to 134 atoms): 58 to 94 s each on 16 vCPUs (AMD EPYC, Intel Xeon).", "RPBE single point on a slab in our DFT code, with a search for lower electronic states, 2 runs (112 to 134 atoms): 45 to 143 s each on 16 vCPUs (AMD EPYC, Intel Xeon).", "searches for saddles and their ends with a learned potential, and not DFT (134 atoms): 37 s on one shared H100.", "rev-vdW-DF2 force constants of an adsorbate by finite differences in our DFT code, 4 runs (134 atoms): 1,087 to 2,216 s each on 16 vCPUs (AMD EPYC, Intel Xeon)."]}